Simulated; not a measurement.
{"formula": "Y5Ir4Sn", "space_group": "P4/mmm", "property": "electric field gradients and quadrupole couplings", "method": {"name": "r²SCAN", "program": "our DFT code", "known_error": "In our tests on 74 crystals, none a known magnet or with a U, 83 quadrupole couplings lay typically 10% from the measured ones, but small ones can be far off, and in four salts with nearly degenerate d orbitals Fe's Mössbauer splittings were mostly 1.6 to 3 times too large."}, "notes": ["The gradients are for atoms at rest. Vzz is the tensor's principal value of largest size. A coupling is the size of eQVzz/h, for the isotope's tabulated quadrupole moment Q (Stone, IAEA, INDC(NDS)-0833, 2021). A site's number counts its element's sites in the structure's order. The gradients are calculated with harder PAW data than usual, which can change the gradients at elements other than Ir by about a tenth.", "Spin–orbit coupling is left out, which can move the gradients at and beside Ir and Sn. In our tests it moved some heavy elements' by next to nothing, and Bi's in Bi₂Se₃ by over half."], "caution": "Some of these results are doubtful; see the notes after them.", "structure": {"cell": {"a": 3.363, "c": 18.853}, "sites": [["Y", "1a", 0, 0, 0], ["Y", "2g", 0, 0, 0.1862], ["Y", "2g", 0, 0, 0.3724], ["Ir", "2h", 0.5, 0.5, 0.0934], ["Ir", "2h", 0.5, 0.5, 0.2822], ["Sn", "1d", 0.5, 0.5, 0.5]], "relaxed_in": "r²SCAN", "starting_structure": "a calculated one from the Alexandria database"}, "values": {"sites": {"Y1": {"Vzz_1e21_V_per_m2": -2.57, "asymmetry": 0.0}, "Y2": {"Vzz_1e21_V_per_m2": -3.43, "asymmetry": 0.0}, "Y3": {"Vzz_1e21_V_per_m2": -1.71, "asymmetry": 0.0}, "Sn": {"Vzz_1e21_V_per_m2": -20.8, "asymmetry": 0.0}}}, "ground_state": {"method": "r²SCAN", "program": "our DFT code", "energy_above_hull_meV_per_atom": 33, "magnetic_order": "ferromagnetic", "kind_of_order_is_decided_in_this_method": false}, "notes_on_the_results": {"notes": ["The run for the nuclei lost most of the crystal's weak moments, so its values aren't those of the magnetic state.", "By Löwdin's projections, Ir1's d orbitals hold 8.15 electrons, and dxy + dx²−y² − (dxz + dyz)/2 − dz² is −0.06, with z along the axis of Vzz; Ir2's d orbitals hold 8.13 electrons, and dxy + dx²−y² − (dxz + dyz)/2 − dz² is −0.10, with z along the axis of Vzz. These counts move charge from anions to cations, so they compare only between sites with like neighbours, and to about 0.03 electron. A positive imbalance makes Vzz more positive, but uneven p orbitals, which aren't counted, often outweigh it.", "The gradient at Ir1 and Ir2 is less sure than the known error says. In our repeats of gradients over 0.3 × 10²¹ V/m² that passed our other checks, our DFT code's and VASP's sizes differed by over a quarter at 17 of 48 sites of Ni and 12 of 44 of Ir, against 4% of all others.", "At Y1, Y2, Y3 and Sn, a coarser mesh of k-points may change the gradient by up to a quarter, or by 0.04 × 10²¹ V/m² where it is small.", "The remaining notes are on the crystal's structure and ground state.", "The magnetic order is undecided, since the lowest states are too close to rank with confidence. DFT often gives a metal weak moments that the real one lacks, so this one's may not be real.", "Spin–orbit coupling takes the ground state's largest spin moment from 0.16 to 0.04 μB."]}, "run_times": {"this_property": ["Our DFT code, r²SCAN single point with electric field gradients, 2 runs (10 atoms, spin-polarised, 800 eV cutoff): 4.8 min (900 k-points) and 7.9 min (1,734 k-points) on 16 vCPUs (AMD EPYC).", "Our DFT code, r²SCAN single point (10 atoms, 484 k-points, spin-polarised): 33 s on 16 vCPUs (AMD EPYC).", "Together these used 3.5 vCPU-hours."]}}